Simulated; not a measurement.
{"formula": "LaAg2Zn9", "space_group": "R-3m", "property": "Bader charges", "method": {"name": "r²SCAN, with Bader's analysis of the density", "program": "our DFT code", "known_error": "In our tests on over 100 crystals, our DFT code's and VASP's mean charges of an element differed by 0.01 e in the median, and by about 0.3 e at most, in perchlorates, where our DFT code's match a calculation with all the electrons."}, "notes": ["Sites are numbered by element in the order of the structure's list, and are given only where an element's atoms differ by 0.05 e or more.", "A Bader charge is not an oxidation state: in a salt it's usually smaller, and in an alloy it also counts how the atoms share the space.", "Our own script averages the atoms' charges, and gives any maximum of the density on a bond between two like atoms of a non-metal or metalloid to those atoms.", "Electrons between the atoms, as in an electride, count as an atom's unless the density has a maximum there."], "values": {"mean_charges_e": {"La": 1.36, "Ag": -0.18, "Zn": -0.11}, "charges_of_unlike_sites_e": {"Zn1": 0.01, "Zn2": -0.29, "Zn3": -0.07}, "mean_basin_volumes_Å3": {"La": 21.4, "Ag": 19.9, "Zn": 15.1}}, "structure": {"cell": {"a": 5.232, "c": 24.933}, "sites": [["La", "3a", 0, 0, 0], ["Ag", "6c", 0, 0, 0.1373], ["Zn", "3b", 0, 0, 0.5], ["Zn", "6c", 0, 0, 0.3337], ["Zn", "18h", 0.1634, 0.8366, 0.2456]], "relaxed_in": "r²SCAN", "starting_structure": "a calculated one from the Alexandria database"}, "ground_state": {"method": "r²SCAN", "program": "our DFT code", "energy_above_hull_meV_per_atom": 69, "magnetic_order": "none"}, "run_times": {"this_property": ["Our DFT code, r²SCAN single point with Bader charges (12 atoms, 500 k-points): 64 s on 4 vCPUs (Intel Xeon)."]}}